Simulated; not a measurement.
{"formula": "C6H10Cl6N4Sn", "space_group": "P2_1/c", "property": "effective masses", "method": {"name": "r²SCAN+rVV10 without spin–orbit coupling or phonons, as the bare bands' conductivity masses, averaged over each edge's carriers at 300 K", "program": "The DFT code and BoltzTraP2 26.3.1"}, "notes": ["A carrier's mass is the harmonic mean over directions.", "The distance to the next band is the least at one k-point, among the states within 0.1 eV of the edge.", "The remaining notes are on the crystal's structure and ground state.", "In a crystal of molecules, the gap in r²SCAN+rVV10 was typically 35 to 45% narrower than by G₀W₀ in our tests."], "caution": "Some of these results are doubtful; see the notes after them.", "values": {"electron_mass_mₑ": 1.4, "electron_masses_by_direction_mₑ": {"along b": 0.66, "along c": 1.9, "normal to the bc plane": 12}, "electron_density_of_states_mass_mₑ": 1.9, "effective_density_of_conduction_states_at_300_K_per_cm3": 6.7e+19, "conduction_bottom_at": "Γ", "distance_to_the_next_conduction_band_eV": 0.07, "hole_mass_mₑ": 4.1, "hole_masses_by_direction_mₑ": {"along b": 2.7, "at 6° from c": 3.5, "at 6° from the normal to the bc plane": 13}, "hole_density_of_states_mass_mₑ": 4.0, "effective_density_of_valence_states_at_300_K_per_cm3": 2e+20, "valence_top_at": "Γ", "distance_to_the_next_valence_band_eV": 0.0}, "structure": {"cell": {"a": 7.445, "b": 8.025, "c": 12.134, "beta": 98}, "sites": [["Sn", "2a", 0, 0, 0], ["C", "4e", 0.3768, 0.1611, 0.352], ["C", "4e", 0.4152, 0.6119, 0.8645], ["C", "4e", 0.4178, 0.04, 0.6258], ["N", "4e", 0.2914, 0.0158, 0.3514], ["N", "4e", 0.4463, 0.6291, 0.1342], ["H", "4e", 0.1544, 0.0034, 0.3362], ["H", "4e", 0.2838, 0.0933, 0.6118], ["H", "4e", 0.3137, 0.2175, 0.844], ["H", "4e", 0.3479, 0.718, 0.1238], ["H", "4e", 0.3739, 0.7404, 0.867], ["Cl", "4e", 0.0262, 0.699, 0.0213], ["Cl", "4e", 0.0973, 0.526, 0.3137], ["Cl", "4e", 0.3181, 0.0268, 0.0807]], "relaxed_in": "r²SCAN+rVV10", "starting_structure": "a measured one from the Crystallography Open Database"}, "ground_state": {"method": "r²SCAN+rVV10", "program": "dft", "energy_above_hull_meV_per_atom": 141, "magnetic_order": "none"}, "notes_on_the_results": {"on_the_method": {"known_error": "We have no test on crystals of molecules or on bands as narrow as its holes', whose masses depend strongly on the functional, and whose real carriers often hop as small polarons."}}, "run_times": {"this_property": ["r²SCAN+rVV10 single point with band energies, 5 runs (54 atoms, 12 k-points): from 10 s (bands at 28 k-points) to 67 s (bands at 320 k-points) on 16 vCPUs, summing to 3.0 min.", "BoltzTraP2, band interpolation and Boltzmann transport (54 atoms, 9 bands, 442 irreducible k-points): 7 s on 4 vCPUs (AMD EPYC).", "Together these used 49 vCPU-minutes."]}}